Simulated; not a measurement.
{"property": "formation energy and charge levels of a defect in a 2D semiconductor or insulator", "host": "monolayer WS₂ (2H)", "formula": "WS2", "defect": "Ru on a site of W beside a vacancy on a site of S", "symbol": "Ru_W–v_S", "series": ["Atoms on a site of W, beside a vacancy on a site of S, in monolayer WS₂, with what is put in changing", "Monolayers with Ru on the site of a cation beside a vacancy on the site of an anion, with the host changing"], "method": "Plane-wave PAW DFT in our DFT code, on a free-standing monolayer that repeats only in its plane, with no symmetry and no vibrations. r²SCAN+rVV10 made 68 rough relaxations in a cell of 48 sites at one k-point, from different sites, remade bonds, random moves and net spins, and from the lowest neutral shapes among 120 relaxations in the learned potential PET-MAD and in another. r²SCAN+rVV10 relaxed the lowest few at each charge in the main cell of 108 sites at Γ, and HSE06, which has no dispersion here, relaxed the lowest few of those, and each charge's shape at the next. r²SCAN+rVV10 also tried HSE06's lowest. rev-vdW-DF2 relaxed only r²SCAN+rVV10's lowest, or failing that HSE06's. Each of these three functionals has its own lattice, which is held. Forces were brought under 0.025 eV/Å. The charges from −2 to +2 were tried. The screened hybrid is a single point on HSE06's structure. It is r²SCAN with a share of exact exchange that follows the sheet's calculated screening, from 7% at short range to 100% at long range. Spin–orbit coupling is only in the values that name it, which are single points with any moment along the normal. Each listed charge's lowest state in the main cell was tested by our DFT code's search for lower electronic states. A charged cell is corrected to a lone defect by our own form of the dielectric-slab correction (after Komsa and others, Phys. Rev. X 4, 031044), with r²SCAN+rVV10's static polarisabilities and the far atoms' potentials. The large cell has 243 sites.", "lab_check_and_known_error": "This kind missed its lab check for levels, sites and ionisation energies, and passed it for the type of doping. The levels were measured by tunnelling in Mo and W dichalcogenides on substrates, while these sheets are free, and are themselves uncertain by 0.1 to 0.35 eV. With spin–orbit shifts added, HSE06's one-electron levels missed 21 measured depths by 0.30 eV on average (14% of the gap, against a mark of 10%), mostly by being shallower, and ordered 87% of clearly different pairs rightly. Its charge transition levels missed 12 by 0.29 eV (15%), the screened hybrid's by 0.27 (14%), and both ordered only 55% rightly. HSE06 had the measured type of doping in 24 of 26 cases, and the site, shape or spin in 10 of 14, some of them measured on thicker crystals, and two hosts' ionisation energies missed by 3% on average. Before doubtful measurements were set aside those were 25 of 29, 10 of 15 and, for three hosts, 6%. No formation energy was checked against a measurement. In r²SCAN+rVV10, and mostly in Mo and W dichalcogenides, a cell about twice as large moved formation energies and levels by 0.02 eV on average (under 1% of the mean energy or gap), though a shallow carrier's can move by 0.2. In that functional VASP repeated 49 formation energies to 0.02 eV on average (0.7% of their mean size), and 99 levels to under 0.01 eV (0.3% of the gap). In 59 cases from across this kind, a search with three times the starts found an HSE06 state that was over 0.1 eV lower (4% of a typical gap) at 10 of 195 charges, by up to 0.85 eV, though at none in a Mo or W dichalcogenide.", "definitions": "A defect counts as named while its guests stay near their sites and no other atom leaves its own by most of a bond. Other defects of the same atoms, such as swaps, weren't searched in full. Charge transition levels are thermodynamic, between the lowest shapes and spins found at each charge, and include the weakly screened energy of charging a sheet in vacuum. Of the band gaps, only the screened hybrid's and G₀W₀'s have that energy too, so a level just beyond another method's edge (a negative depth) can be inside a free sheet's gap. The screened hybrid's depths can be a few tenths of an eV too large, as its gap is mostly wider than G₀W₀'s and lacks spin–orbit coupling. A substrate or a dielectric would narrow the gap, and make donors and acceptors shallower. A carrier spreads over the cell if its mean weight on the outer half of the atoms is over 60% of that on all. A charge that is only such a carrier isn't counted, and a method that doesn't hold a charge has no value for its levels. A defect that is positive at mid-gap acts as a donor, and one that is negative as an acceptor, while a neutral one may still be a deep trap. There two charges are given where a level lies within 0.1 eV, and a neutral defect's spread carrier counts as given up. The screening length is 2π times the in-plane polarisability. One-electron levels are Kohn–Sham eigenvalues above that method's valence band, aligned by the far atoms with no charge correction. They're among the ten bands on either side of the last filled one, less those that spread over the cell. Without spin or spin–orbit coupling each holds two electrons. HSE06's solid reservoirs have r²SCAN+rVV10's cells, which are scaled to its own minimum unless they hold layers, chains or molecules. In a limit that is rich in one of the host's elements, the monolayer sets the other's, and no further compound is considered. A method in which the monolayer is unstable against its elements has no such limits. Heights count from the bent sheet, and nearest atoms are in Å from the defect's middle, with z along the normal. Moments are Hirshfeld's. A small v is a vacancy.", "notes": ["HSE06 suits metals poorly, so its formation energies that rest on metallic Ru are less sure, though the levels don't rest on that. In HSE06, r²SCAN+rVV10 and rev-vdW-DF2 that metal has a cohesion of about 5.3, 6.7 and 7.2 eV an atom.", "In r²SCAN+rVV10 the level to the charge +2 lies well inside the valence band, and isn't listed.", "In HSE06 the level to the charge -2 lies well inside the conduction band, and isn't listed."], "host_values": {"lattice_constants_Å": {"HSE06": [3.159], "r²SCAN+rVV10": [3.17], "rev-vdW-DF2": [3.173]}, "bonds_in_HSE06_Å": {"W–S": [2.4]}, "band_gap_eV": {"HSE06": 2.36, "screened hybrid": 2.93, "r²SCAN+rVV10": 1.97, "rev-vdW-DF2": 1.86, "r²SCAN+rVV10 with spin–orbit coupling": 1.71, "G₀W₀ from r²SCAN, on HSE06's structure": 2.7}, "valence_band_from_the_vacuum_eV": {"HSE06": -6.11, "screened hybrid": -6.43, "r²SCAN+rVV10": -5.95, "rev-vdW-DF2": -5.93, "r²SCAN+rVV10 with spin–orbit coupling": -5.72}, "static_screening_length_in_r²SCAN+rVV10_Å": 37.7, "formation_energy_eV_per_formula_unit": {"HSE06": -2.74, "r²SCAN+rVV10": -2.55, "rev-vdW-DF2": -2.49}}, "formation_energy_when_neutral_eV": {"from hcp Ru, bcc W and α-S": {"HSE06": 4.12, "r²SCAN+rVV10": 4.33, "rev-vdW-DF2": 4.21, "r²SCAN+rVV10 in the large cell": 4.34}, "on the two limits": "They are lower bounds, since a guest's own compounds with the host's elements may form first, which can raise them by several eV.", "W-rich, with Ru from hcp Ru": {"HSE06": 2.75, "r²SCAN+rVV10": 3.06, "rev-vdW-DF2": 2.96}, "S-rich, with Ru from hcp Ru": {"HSE06": 1.38, "r²SCAN+rVV10": 1.78, "rev-vdW-DF2": 1.72}}, "energy_to_part_it_into_its_two_neutral_defects_eV": {"HSE06": 1.69, "r²SCAN+rVV10": 1.67, "rev-vdW-DF2": 1.59}, "charge_with_the_Fermi_level_at_mid_gap": {"HSE06": "0", "screened hybrid": "0", "r²SCAN+rVV10": "0", "rev-vdW-DF2": "0"}, "charges_stable_within_the_gap": {"HSE06": [1, 0, -1], "screened hybrid": [1, 0, -1]}, "charge_transition_levels": [{"transition": "(+1/0)", "from_the_vacuum_eV": {"HSE06": -5.8, "screened hybrid": -5.77, "r²SCAN+rVV10": -5.75, "rev-vdW-DF2": -5.83, "r²SCAN+rVV10 with spin–orbit coupling": -5.74, "r²SCAN+rVV10 in the large cell": -5.76}, "above_the_valence_band_eV": {"HSE06": 0.32, "screened hybrid": 0.66, "r²SCAN+rVV10": 0.2, "rev-vdW-DF2": 0.1, "r²SCAN+rVV10 with spin–orbit coupling": -0.02, "r²SCAN+rVV10 in the large cell": 0.2}, "below_the_conduction_band_eV": {"HSE06": 2.04, "screened hybrid": 2.27, "r²SCAN+rVV10": 1.77, "rev-vdW-DF2": 1.76, "r²SCAN+rVV10 with spin–orbit coupling": 1.73, "r²SCAN+rVV10 in the large cell": 1.78}}, {"transition": "(0/-1)", "from_the_vacuum_eV": {"HSE06": -4.18, "screened hybrid": -4.19, "r²SCAN+rVV10": -4.19, "rev-vdW-DF2": -4.22, "r²SCAN+rVV10 with spin–orbit coupling": -4.18, "r²SCAN+rVV10 in the large cell": -4.19}, "above_the_valence_band_eV": {"HSE06": 1.94, "screened hybrid": 2.25, "r²SCAN+rVV10": 1.77, "rev-vdW-DF2": 1.71, "r²SCAN+rVV10 with spin–orbit coupling": 1.54, "r²SCAN+rVV10 in the large cell": 1.77}, "below_the_conduction_band_eV": {"HSE06": 0.43, "screened hybrid": 0.68, "r²SCAN+rVV10": 0.21, "rev-vdW-DF2": 0.15, "r²SCAN+rVV10 with spin–orbit coupling": 0.17, "r²SCAN+rVV10 in the large cell": 0.21}}], "agreement_of_the_methods": "HSE06, r²SCAN+rVV10 and rev-vdW-DF2 agree on the sign of the formation energy from the elements, and span 0.21 eV, or 5% of the largest. HSE06, screened hybrid, r²SCAN+rVV10 and rev-vdW-DF2 agree on its charge at mid-gap. From the vacuum, the 4 functionals' (+1/0) levels span 0.08 eV, or 3% of HSE06's gap. From the vacuum, the 4 functionals' (0/-1) levels span 0.04 eV, or 2% of HSE06's gap.", "states": [{"charge": 1, "method": "HSE06", "net_spin_μB": 1, "structure": "One Ru lies 0.13 Å along the normal and 0.06 Å sideways from a site of W, with 5 S at 2.33 (×3) and 2.35 (×2) Å and 6 W at 3.09 (×2), 3.14 (×2) and 3.19 (×2) Å. A site of S is empty, and around it W–W is 3.03 Å, against 3.16 Å in the perfect sheet. The two sites are 2.40 Å apart.", "largest_moments_μB": ["W 0.31", "W 0.31", "Ru 0.15"], "Bader_charges_e": ["Ru +0.38"], "one_electron_levels_in_the_gap_eV": {"HSE06": ["1.33: up, empty, 53% on W, 34% on S, 12% on Ru", "2.01: up, empty, 57% on W, 27% on S, 16% on Ru", "2.25: up, empty, 39% on S, 39% on W, 22% on Ru", "0.98: down, empty, 59% on W, 28% on S, 13% on Ru", "1.70: down, empty, 48% on W, 37% on S, 15% on Ru", "2.06: down, empty, 59% on W, 26% on S, 16% on Ru", "2.32: down, empty, 49% on W, 35% on S, 17% on Ru"], "r²SCAN+rVV10 with spin–orbit coupling": ["0.41: empty", "0.78: empty", "1.02: empty", "1.33: empty", "1.39: empty", "1.50: empty", "1.57: empty"]}, "charge_correction_eV": 0.77, "nearest_atoms": ["Ru 0.00 -0.94 -0.19", "S 1.51 -1.71 1.45", "S -1.51 -1.71 1.45", "S 0.00 0.89 -1.62", "S 1.60 -1.81 -1.64", "S -1.60 -1.81 -1.64", "W -1.51 1.86 -0.09", "W 1.51 1.86 -0.09", "S -3.05 0.94 1.50", "S 3.06 0.94 1.50", "S -1.53 3.62 1.51", "S 1.53 3.62 1.51", "W -1.58 -3.59 -0.05", "W 1.58 -3.59 -0.05", "W 3.14 -0.88 -0.05", "W -3.13 -0.88 -0.05"]}, {"charge": 0, "method": "HSE06", "net_spin_μB": 0, "structure": "One Ru lies 0.16 Å along the normal and 0.10 Å sideways from a site of W, with 5 S at 2.32 (×3) and 2.35 (×2) Å and 6 W at 3.06 (×2), 3.15 (×2) and 3.21 (×2) Å. A site of S is empty, and around it W–W is 2.92 Å, against 3.16 Å in the perfect sheet. The two sites are 2.40 Å apart.", "Bader_charges_e": ["Ru +0.41"], "one_electron_levels_in_the_gap_eV": {"HSE06": ["0.42: filled, 59% on W, 29% on S, 12% on Ru", "1.80: empty, 48% on W, 36% on S, 16% on Ru", "2.19: empty, 66% on W, 23% on S, 11% on Ru"], "r²SCAN+rVV10 with spin–orbit coupling": ["0.30 (×2): filled", "1.18 (×2): empty", "1.54 (×2): empty", "1.69 (×2): empty"]}, "nearest_atoms": ["Ru 0.00 -0.96 -0.23", "S 1.51 -1.68 1.42", "S -1.51 -1.68 1.42", "S 1.63 -1.79 -1.66", "S -1.63 -1.79 -1.66", "S 0.00 0.88 -1.65", "W 1.46 1.90 -0.11", "W -1.46 1.90 -0.11", "S 3.03 0.98 1.48", "S -3.02 0.98 1.48", "W -1.59 -3.57 -0.07", "W 1.59 -3.57 -0.07", "S -1.50 3.64 1.51", "S 1.50 3.64 1.51", "W 3.14 -0.85 -0.06", "W -3.14 -0.85 -0.06"], "next_states_found": [{"higher_by_eV": {"HSE06": 0.4}, "net_spin_μB": 2, "structure": "One Ru lies 0.12 Å along the normal and 0.09 Å sideways from a site of W, with 5 S at 2.33 (×3) and 2.36 (×2) Å and 6 W at 3.06 (×2), 3.17 (×2) and 3.21 (×2) Å. A site of S is empty, and around it W–W is 3.12 Å, against 3.16 Å in the perfect sheet. The two sites are 2.40 Å apart."}]}, {"charge": -1, "method": "HSE06", "net_spin_μB": 1, "structure": "One Ru lies 0.15 Å along the normal and 0.19 Å sideways from a site of W, with 5 S at 2.30, 2.33 (×3) and 2.38 Å and 6 W at 2.97, 3.03, 3.08, 3.22, 3.29 and 3.31 Å. A site of S is empty, and around it W–W is 3.00 Å, against 3.16 Å in the perfect sheet. The two sites are 2.40 Å apart.", "largest_moments_μB": ["W 0.37", "Ru 0.29", "W 0.08", "S 0.06"], "Bader_charges_e": ["Ru +0.42"], "one_electron_levels_in_the_gap_eV": {"HSE06": ["0.51: up, filled, 57% on W, 29% on S, 14% on Ru", "1.27: up, filled, 49% on W, 36% on S, 15% on Ru", "0.79: down, filled, 58% on W, 29% on S, 13% on Ru", "2.17: down, empty, 50% on W, 35% on S, 16% on Ru"], "r²SCAN+rVV10 with spin–orbit coupling": ["0.47: filled", "0.65: filled", "1.13: filled", "1.51: empty"]}, "charge_correction_eV": 0.79, "nearest_atoms": ["Ru -0.04 -1.00 -0.22", "S 1.56 -1.61 1.42", "S -1.52 -1.68 1.45", "S -1.63 -1.79 -1.68", "S 1.65 -1.73 -1.64", "S 0.06 0.87 -1.62", "W -1.44 1.91 -0.13", "W 1.57 1.89 -0.13", "W -1.57 -3.55 -0.06", "W 1.63 -3.52 -0.05", "S -2.99 1.00 1.47", "S -1.46 3.66 1.50", "S 1.57 3.65 1.50", "S 3.11 1.02 1.49", "W -3.12 -0.84 -0.07", "W 3.23 -0.78 -0.07"]}], "lowest_neutral_shapes_of_the_search": [{"method": "r²SCAN+rVV10, roughly, in the small cell", "above_the_lowest_eV": 0.0, "net_spin_μB": 0, "structure": "One Ru lies 0.14 Å along the normal and 0.11 Å sideways from a site of W, with 5 S at 2.33 (×2), 2.34 and 2.36 (×2) Å and 6 W at 3.08 (×2), 3.16 (×2) and 3.23 (×2) Å. A site of S is empty, and around it W–W is 2.93 Å, against 3.17 Å in the perfect sheet. The two sites are 2.40 Å apart."}, {"method": "r²SCAN+rVV10, roughly, in the small cell", "above_the_lowest_eV": 1.92, "net_spin_μB": 0, "structure": "One S lies 1.33 Å from the sheet's middle plane, in a hollow, with 1 Ru at 2.32 Å and 2 W at 2.51 Å. One Ru lies 0.20 Å along the normal and 0.42 Å sideways from a site of W, with 5 S at 2.27, 2.30, 2.32 and 2.36 (×2) Å and 6 W at 2.85 (×2), 3.12 (×2) and 3.60 (×2) Å. A site of S is empty, and around it W–W is 3.25 Å, against 3.17 Å in the perfect sheet. A site of S is empty, and around it W–W is 3.24 Å, against 3.17 Å in the perfect sheet."}], "run_times": ["r²SCAN+rVV10 single point in our DFT code (48 atoms): 13 s on 4 vCPUs (AMD EPYC).", "r²SCAN+rVV10 rough relaxations of the search, up to eight in turn, in our DFT code, 15 runs (47 atoms): 62 to 2,294 s each on 4 vCPUs (AMD EPYC, Intel Xeon).", "relaxations with a learned potential, and not DFT (47 atoms): 9 s on one shared H100.", "relaxations with the learned potential PET-MAD, and not DFT (47 atoms): 96 s on 16 vCPUs (Intel Xeon).", "r²SCAN+rVV10 single point in our DFT code, 6 runs (107 to 108 atoms): 21 to 210 s each on 16 vCPUs (AMD EPYC, Intel Xeon).", "r²SCAN+rVV10 relaxation in our DFT code, 7 runs (107 atoms): 57 to 229 s each on 16 vCPUs (AMD EPYC, Intel Xeon).", "HSE06 single point in our DFT code (108 atoms): 15 s on one H200.", "HSE06 relaxation in our DFT code, 7 runs (107 atoms): 12 to 29 s each on one H100.", "HSE06 search for a lower electronic state in our DFT code, 4 runs (107 atoms): 30 to 54 s each on one H100.", "r²SCAN+rVV10 search for a lower electronic state in our DFT code, 4 runs (107 atoms): 162 to 746 s each on 16 vCPUs (AMD EPYC, Intel Xeon).", "screened hybrid single point in our DFT code (108 atoms): 20 s on one H200.", "screened hybrid single point with a search for a lower electronic state in our DFT code, 4 runs (107 atoms): 37 to 78 s each on one H100.", "rev-vdW-DF2 single point in our DFT code (108 atoms): 19 s on 16 vCPUs (AMD EPYC).", "rev-vdW-DF2 relaxation with a search for a lower electronic state in our DFT code, 4 runs (107 atoms): 48 to 388 s each on 16 vCPUs (AMD EPYC, Intel Xeon).", "r²SCAN+rVV10 spin–orbit single point in our DFT code (108 atoms): 9 s on one H200.", "r²SCAN+rVV10 spin–orbit single point with a search for a lower electronic state in our DFT code, 4 runs (107 atoms): 17 to 34 s each on one H100.", "r²SCAN+rVV10 single point in our DFT code (243 atoms): 12 s on one H100.", "r²SCAN+rVV10 relaxation in our DFT code, 4 runs (242 atoms): 22 to 25 s each on one H100."]}